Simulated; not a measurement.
{"formula": "BaMgSi", "space_group": "Pnma", "property": "infrared spectrum", "method": {"name": "r²SCAN, from the harmonic vibrations at Γ and the Born charges", "program": "dft", "known_error": "In our tests of r²SCAN on 200 measured infrared and Raman lines of 41 crystals, half of the frequencies were within 1.6% and nine in ten within 7%, soft ones worst, but no intensity was compared with a measurement."}, "notes": ["By symmetry, the optical modes are 6Ag + 3B1g + 6B2g + 3B3g, seen in Raman spectra alone; 5B1u + 2B2u + 5B3u, seen in infrared spectra alone; and 3Au, seen in neither.", "Only a few kinds of bond are examined in naming a mode's motion, so it may also stretch others.", "The lines are at their harmonic, transverse frequencies. Stability away from Γ wasn't calculated. Intensities are areas, averaged over directions and for a mole of the formula as it's written. A relative one has the largest as 100, and is null where symmetry forbids the line. Brackets give the direction of the field that is absorbed. Only the main shares of the kinetic energy are given."], "caution": "Some of these results are doubtful; see the notes after them.", "values": {"infrared_active_lines": 12, "strongest_line_cm-1": null}, "structure": {"cell": {"a": 8.227, "b": 4.787, "c": 8.505}, "sites": [["Ba", "4c", 0.0125, 0.25, 0.18], ["Mg", "4c", 0.1411, 0.25, 0.5672], ["Si", "4c", 0.2989, 0.25, 0.8928]], "relaxed_in": "r²SCAN", "starting_structure": "a calculated one from the Open Quantum Materials Database"}, "ground_state": {"method": "r²SCAN", "program": "dft", "energy_above_hull_meV_per_atom": 53, "magnetic_order": "none"}, "notes_on_the_results": {"notes": ["In r²SCAN the least direct gap is only 0.29 eV, under our limit of 0.3 eV, below which the response to a field may not be converged. So the spectrum's numbers are only as calculated, and none but the number of lines counts as a value.", "The Born charges, as means over directions and each element's atoms, are 2.59 for Ba, 1.53 for Mg and −4.13 for Si. A line's dipole needn't follow from the mean Born charges, since their principal values run from 1.03 to 1.90 for Mg.", "The highest longitudinal wave lies at 281 cm⁻¹.", "The remaining notes are on the crystal's structure and ground state.", "The crystal lies 53 meV per atom above another structure of this formula, a measured one (COD 9008329) in space group P4/nmm.", "In r²SCAN, a gap as narrow as this crystal's is often half the real one, or less."]}, "run_times": {"this_property": ["r²SCAN DFPT Γ-point phonons, permittivity and Born charges with their ground state (12 atoms, 128 k-points, 1,458-point k-mesh for the density and further k-points of its own for the field's response): 2.1 min on 16 vCPUs (AMD EPYC)."]}}